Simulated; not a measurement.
{"formula": "V6W5Al", "space_group": "Immm", "property": "relaxed structure and formation energy", "method": {"name": "r²SCAN", "program": "dft", "known_error": "On alloys and other crystals with few anions or none in our tests, it missed measured formation enthalpies by 0.05 eV per atom and volumes by 1.5% on average. Its competing phases and elements may have used any of our builds. Put on one zero, their energies agreed within 0.13 meV per atom in nine of ten, but about one magnetic run in fifty ended in another state."}, "notes": ["A learned potential took the relaxation's first steps, and DFT finished it. No distortion of lower symmetry was looked for, except any that an order of spins or orbitals brings, so the crystal may be unstable against one.", "The values with spin–orbit coupling rest on a further run, with no atom moved. All the others leave it out.", "The hull is built from a list of measured and predicted phases of these elements, in the same method. Most of those were relaxed by a learned potential and then loosely by DFT, which in a few left the potential's cell as it was.", "In our tests the cohesive energies of 22 transition metals missed by 0.4 eV per atom on average, and a compound carries its elements' errors in proportion.", "The states at the Fermi level are averaged over about 0.1 eV.", "A label such as V1 counts that element's sites, in the structure's order.", "The formation energy is relative to bcc V, bcc W and fcc Al.", "Our list of phases has no other structure of this formula, so none was compared."], "structure": {"cell": {"a": 4.312, "b": 6.13, "c": 13.065}, "sites": [["V", "4g", 0, 0.2414, 0], ["V", "8l", 0, 0.2537, 0.3317], ["W", "2b", 0, 0.5, 0.5], ["W", "4i", 0, 0, 0.1685], ["W", "4j", 0.5, 0, 0.3396], ["Al", "2c", 0.5, 0.5, 0]], "relaxed_in": "r²SCAN", "before_relaxation": {"source": "a guess, made by putting other elements into another crystal's structure, and relaxing or resizing it with learned potentials", "space_group": "Immm", "cell": {"a": 4.323, "b": 6.147, "c": 13.03}, "sites": [["V", "4g", 0, 0.2407, 0], ["V", "8l", 0, 0.2537, 0.3308], ["W", "2b", 0, 0.5, 0.5], ["W", "4i", 0, 0, 0.1681], ["W", "4j", 0.5, 0, 0.3392], ["Al", "2c", 0.5, 0.5, 0]]}}, "values": {"formation_energy_eV_per_atom": -0.118, "energy_above_hull_meV_per_atom": 38, "cohesive_energy_eV_per_atom": 6.07, "band_gap_eV": 0.0, "states_at_fermi_level_per_eV_per_atom": 0.71, "unenhanced_sommerfeld_coefficient_mJ_per_K2_per_mol_of_atoms": 1.68, "density_g_per_cm3": 12.04, "volume_Å3_per_atom": 14.39, "magnetic_order": "none", "formation_energy_with_spin_orbit_eV_per_atom": -0.111, "band_gap_with_spin_orbit_eV": 0.0, "states_at_fermi_level_with_spin_orbit_per_eV_per_atom": 0.71, "dimensions_of_bonding": 3, "is_polar": false, "nearest_neighbours_Å": {"V–W": 2.61, "V–Al": 2.68}, "neighbours": {"V1": "6 W (2 at 2.61, 2 at 2.63 and 2 at 2.65 Å), 2 Al at 2.68 Å and 6 V (1 at 2.96, 4 at 3.08 and 1 at 3.17 Å)", "V2": "7 W at 2.63 to 2.70 Å, 1 Al at 2.69 Å and 6 V at 3.02 to 3.11 Å", "W1": "8 V (4 at 2.61 and 4 at 2.67 Å), 2 Al at 3.06 Å and 4 W at 3.08 Å", "W2": "8 V (4 at 2.63, 2 at 2.64 and 2 at 2.65 Å) and 6 W (2 at 3.07, 2 at 3.08 and 2 at 3.11 Å)", "W3": "8 V (2 at 2.63, 4 at 2.66 and 2 at 2.70 Å), 2 Al at 3.01 Å and 4 W (2 at 3.07 and 2 at 3.11 Å)", "Al": "8 V (4 at 2.68 and 4 at 2.69 Å) and 6 W (4 at 3.01 and 2 at 3.06 Å)"}, "lowest_mixture_of_other_formulas": [{"formula": "VW2", "space_group": "I4/mmm", "share_of_atoms": 0.417, "formation_energy_eV_per_atom": -0.096, "structure_is_from": "OQMD"}, {"formula": "V3Al", "space_group": "Fm-3m", "share_of_atoms": 0.333, "formation_energy_eV_per_atom": -0.278, "structure_is_from": "our own calculations"}, {"formula": "V4W5", "space_group": "C2/m", "share_of_atoms": 0.25, "formation_energy_eV_per_atom": -0.09, "structure_is_from": "OQMD"}], "energy_above_that_mixture_meV_per_atom": 38}, "notes_on_the_results": {"notes": ["The relaxed crystal is itself among the listed phases, one built by analogy with a form of V₆Cr₅Al.", "No lower state came from starting with parallel or opposed spins."]}, "run_times": {"relaxation_and_ground_state": ["The learned potential PET-OMat, first guess at the structure, which DFT may not use (12 atoms): 7 s on 4 vCPUs (Intel Xeon).", "r²SCAN single point, 8 runs (12 atoms): from 8 s (48 k-points, spin-polarised) to 40 s (192 k-points, spin-polarised, light settings) on 4 vCPUs (AMD EPYC), summing to 2.9 min.", "r²SCAN single point, 3 runs: from 10 s (12 atoms, 540 k-points) to 20 s (24 atoms, 96 k-points, spin-polarised, light settings) on 16 vCPUs (AMD EPYC), summing to 49 s.", "r²SCAN relaxation (12 atoms, 240 k-points, 5 steps): 10 s on 16 vCPUs (AMD EPYC).", "r²SCAN single point with band energies (12 atoms, 243 k-points, bands at 220 k-points): 12 s on 16 vCPUs (AMD EPYC).", "r²SCAN single point with density of states (12 atoms, 135 k-points, 1,080-point k-mesh for the density of states): 12 s on 16 vCPUs (AMD EPYC).", "r²SCAN+SOC single point with density of states (12 atoms, 135 k-points, 1,080-point k-mesh for the density of states): 36 s on 16 vCPUs (AMD EPYC).", "Together these used 44 vCPU-minutes."]}}